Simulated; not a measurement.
{"material": "amorphous As₂₇Sb₂₃Se₅₀", "nominal_atomic_percent": {"As": 27.0, "Sb": 23.0, "Se": 50.0}, "how_its_cells_were_made": "A learned potential (a NEP) cooled 6 melts of about 100 atoms (starting temperature 1200 K) at 0.7 K/ps, under 0.3 GPa, and another, PET-MAD, annealed them. VASP, in r²SCAN+rVV10 without spin, then relaxed each glass's atoms and volume at 0 K. The melts were cooled under a load, which was chosen to bring six trial glasses near their measured densities. So fast a quench leaves more disorder than a real glass has, and the composition may really crystallise or unmix.", "cells": 6, "density": {"method": "The volume that VASP's r²SCAN+rVV10 gave after the learned potential's quench.", "known_error": "It was about 4% under the measured density in 32 chalcogenide glasses and films.", "g_per_cm3": 4.97}, "thermal_conductivity": {"method": "Calculated by the harmonic theory of Allen and Feldman, in r²SCAN+rVV10 without spin, by our plane-wave PAW DFT code. That relaxed each cell's atoms again at its volume, to 0.003 eV/Å, and found its force constants by perturbation theory, at 300 eV and Γ. They were interpolated to 4×4×4 wavevectors, with the long-ranged forces of the Born charges. A mode's diffusivity sums its couplings to the others by the heat flux, and we gave that sum's delta function a Gaussian's standard deviation of 0.35 to 0.37 meV, which is four spacings of the lower half of the modes. The modes have Bose–Einstein statistics, and the structure is frozen at every temperature. Anharmonicity, the long free paths of sound waves, any electrons' heat and a film's interfaces are left out.", "known_error": "It usually reads low, and it failed its check on changes. For about 35 chalcogenide glasses and films at room temperature, it gave a median of about 0.75 of the measured value, and 0.6 to 1.15 for eight in ten. Most bulk selenides read about 0.7, as did Ge₂Sb₂Te₅, the best-measured film, while one laboratory's films and two Te-rich glasses mostly read high. It followed the changes among bulk Ge–Ga–Se glasses, but among like tellurides it did worse than assuming none. Other temperatures are unchecked, and many such glasses soften or crystallise below 600 K.", "numerical_tests": "In tests on about ten chalcogenide cells, another k-point moved the value at 300 K by up to 4%, and the recommended 500 eV by about 1% at most. Leaving out the Born charges' forces lowered it by 2 to 6%. VASP's force constants, with our own sum, gave 7% more in one cell. Twice the atoms moved GeSe₂'s by −1 ± 3%.", "cautions": ["Some of these results are doubtful; see the notes after them."], "at_300_k_w_per_m_k": 0.162, "its_standard_error_over_the_cells": 0.004, "by_cell_at_300_k_w_per_m_k": {"1": 0.15, "2": 0.151, "3": 0.162, "4": 0.172, "5": 0.171, "6": 0.166}, "thermal_diffusivity_at_300_k_mm2_per_s": 0.119, "by_temperature_w_per_m_k": {"100 K": 0.147, "150 K": 0.156, "200 K": 0.159, "250 K": 0.161, "300 K": 0.162, "400 K": 0.163, "500 K": 0.163, "600 K": 0.164}, "notes_on_the_results": {"cautions": ["In cells 3 and 4, some interpolated modes away from Γ are imaginary, and are left out.", "In cell 3, halving or doubling the Gaussian changes the value at 300 K by 11%.", "In cell 3, halving or doubling the Gaussian changes the value at 100 K by 12%."]}}, "minimum_thermal_conductivity": {"method": "Cahill and Pohl's formula, for comparison, with the speeds of sound from Voigt's averages of VASP's r²SCAN+rVV10 elastic constants. For those a learned potential proposed how the ions follow a strain.", "known_error": "It reads high. For about 35 chalcogenides, the value at 300 K was a median 1.3 times the measured one, and 1.1 to 2.1 for eight in ten. Such cells' Young's moduli average about 14% under the measured ones, so the speeds are probably a little low.", "longitudinal_and_transverse_speeds_km_per_s": [2.3, 1.21], "at_300_k_w_per_m_k": 0.27, "at_high_temperature_w_per_m_k": 0.28}, "thermodynamics": {"method": "Our harmonic sums over the same r²SCAN+rVV10 modes of our DFT code, at constant volume.", "known_error": "They weren't checked against measurements. They leave out anharmonicity, expansion, the glass transition and the configurational entropy.", "heat_capacity_j_per_g_k": {"100 K": 0.209, "150 K": 0.244, "200 K": 0.26, "250 K": 0.268, "300 K": 0.273, "400 K": 0.278, "500 K": 0.28, "600 K": 0.281}, "vibrational_entropy_at_300_k_j_per_k_and_mole_of_atoms": 43.3, "zero_point_energy_mev_per_atom": 23.9}, "vibrations": {"method": "Our sums over the same harmonic r²SCAN+rVV10 modes and Allen–Feldman diffusivities of our DFT code, with the cells pooled. A participation ratio is 1 where all atoms share a mode's energy equally.", "known_error": "They weren't checked against measurements. In four cells of various glasses, VASP's wavenumbers agreed within about 5 cm⁻¹ (root mean square). So small a cell describes the lowest band poorly, and overstates a localised mode's participation ratio.", "columns": ["per cent of the modes", "their mean diffusivity in mm²/s", "per cent of the conductivity at 300 K", "their mean participation ratio at Γ", "per cent of the infrared intensity at Γ, by the Born charges of every cell"], "by_wavenumber_per_cm": {"0 to 20": [2.7, 0.491, 11.7, 0.4, 0.9], "20 to 40": [9.4, 0.29, 23.7, 0.5, 2.3], "40 to 60": [11.7, 0.205, 20.9, 0.47, 3.6], "60 to 80": [11.6, 0.155, 15.6, 0.46, 5.6], "80 to 100": [10.5, 0.116, 10.4, 0.41, 8.0], "100 to 120": [8.3, 0.074, 5.2, 0.31, 7.8], "120 to 140": [4.4, 0.045, 1.6, 0.16, 6.2], "140 to 160": [3.1, 0.034, 0.9, 0.1, 8.7], "160 to 180": [4.6, 0.047, 1.8, 0.13, 15.1], "180 to 200": [7.8, 0.048, 3.1, 0.19, 17.1], "200 to 220": [9.3, 0.038, 2.8, 0.2, 11.1], "220 to 240": [7.6, 0.023, 1.4, 0.14, 7.2], "240 to 260": [6.8, 0.015, 0.8, 0.1, 4.8], "260 to 280": [2.3, 0.008, 0.1, 0.06, 1.4]}}, "dielectric_response": {"method": "Perturbation theory in r²SCAN+rVV10 by our DFT code, on one shifted k-point, with the ions' part from the harmonic modes at Γ. One soft mode can dominate that part in a cell, so these are medians over every cell.", "known_error": "These weren't checked against measurements, and defect levels in a quenched cell's gap can inflate them. In 99 chalcogenide cells the electronic constant was a median 6% above that of a method in VASP, and the static one 9%. In cells 1, 3, 4, 5 and 6, the program warned that the k-points may be too few for this response.", "electronic_dielectric_constant": 11.0, "static_dielectric_constant": 23.7, "mean_born_charges_e": {"As": 0.81, "Sb": 2.99, "Se": -1.76}}, "run_times": ["r²SCAN+rVV10 relaxation, perturbation theory with a field and Allen–Feldman sums in our DFT code, 6 runs (100 atoms): 897 to 1,220 s each on 16 vCPUs (AMD EPYC)."]}